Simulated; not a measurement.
{"formula": "AgCr2S4", "space_group": "Fd-3m", "property": "magnetic moments under pressure", "method": {"name": "r²SCAN, from cells of slightly less and more volume with the shape and atoms relaxed, at 0 K", "program": "dft", "known_error": "In our tests of r²SCAN on three strongly magnetic metals, the net moment's fall with pressure was within 12% of the measured one in two of them, but three times too small in YFe₂, and in 29 crystals whose d ln m/d ln V was 1 or more, another meta-GGA found no magnetic order in half, and typically differed by a factor of two in the rest."}, "notes": ["The remaining notes are on the crystal's structure and ground state.", "Without a U, r²SCAN can turn an insulating sulfide or selenide with moments into a metal, as r²SCAN did GaV₄S₈ in our tests, though most such metals had no gap in HSE06 either.", "r²SCAN can give a metal moments that are too large, or that the real one lacks, and can choose the wrong order."], "caution": "The crystal's structure or ground state is in some doubt; see the notes after the results.", "structure": {"origin_choice": 2, "cell": {"a": 10.142}, "sites": [["Ag", "8a", 0.125, 0.125, 0.125], ["Cr", "16d", 0.5, 0.5, 0.5], ["S", "32e", 0.2641, 0.2641, 0.2641]], "relaxed_in": "r²SCAN", "starting_structure": "a calculated one from the Materials Project"}, "values": {"log_moment_slope_with_log_volume": 0.65, "hydrostatic_bulk_modulus_GPa": 86.8}, "ground_state": {"method": "r²SCAN", "program": "dft", "energy_above_hull_meV_per_atom": 5, "magnetic_order": "ferromagnetic"}, "notes_on_the_results": {"notes": ["With 2% less and more volume (steps of 0.02 in ln V), and the shape and atoms relaxed, in the same magnetic order, the pressure changes by +1.82 and −1.65 GPa, which is a bulk modulus of 86.8 GPa.", "The integral of the spin density's size, which is 1.02 μB per atom, changes by −1.28% when squeezed and by +1.30% when stretched, so d ln m/d ln V is 0.65. The net moment changes by +0.001 and −0.002 μB per formula unit.", "The remaining notes are on the crystal's structure and ground state.", "Learned potentials relaxed some other structures of this formula and put them higher, and DFT didn't calculate them, so one may still be lower."]}, "run_times": {"this_property": ["r²SCAN relaxation in a fixed cell, 3 runs (14 atoms, 7×7×7 k-mesh, spin-polarised): from 10 s (1 step) to 16 s (3 steps) on 16 vCPUs (AMD EPYC), summing to 41 s."]}}